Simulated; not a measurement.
{"formula": "ScZrRuCu", "space_group": "P4mm", "property": "electric field gradients and quadrupole couplings", "method": {"name": "r²SCAN", "program": "dft", "known_error": "In our tests on 74 crystals, 83 quadrupole couplings of various elements lay typically 10% from the measured ones, and within 25% four times in five, though small ones can be far off."}, "notes": ["The gradients are for atoms at rest. Vzz is the tensor's principal value of largest size. A coupling is the size of eQVzz/h, for the isotope's tabulated quadrupole moment Q (Stone, IAEA, INDC(NDS)-0833, 2021)."], "caution": "Some of these results are doubtful; see the notes after them.", "values": {"sites": {"Sc": {"Vzz_1e21_V_per_m2": -0.32, "asymmetry": 0.0, "isotope": "45Sc", "quadrupole_coupling_size_MHz": 1.71, "highest_NQR_line_MHz": 0.367}, "Zr": {"Vzz_1e21_V_per_m2": 2.02, "asymmetry": 0.0, "isotope": "91Zr", "quadrupole_coupling_size_MHz": 8.62, "highest_NQR_line_MHz": 2.58}, "Ru": {"Vzz_1e21_V_per_m2": 3.23, "asymmetry": 0.0, "isotope": "101Ru", "quadrupole_coupling_size_MHz": 36.0, "highest_NQR_line_MHz": 10.8}, "Cu": {"Vzz_1e21_V_per_m2": 0.43, "asymmetry": 0.0, "Vzz_axis": "along c", "isotope": "63Cu", "quadrupole_coupling_size_MHz": 2.29, "highest_NQR_line_MHz": 1.14}}}, "structure": {"cell": {"a": 3.249, "c": 6.48}, "sites": [["Sc", "1a", 0, 0, 0], ["Zr", "1a", 0, 0, 0.4913], ["Ru", "1b", 0.5, 0.5, 0.2551], ["Cu", "1b", 0.5, 0.5, 0.7489]], "relaxed_in": "r²SCAN", "starting_structure": "a calculated one from the Alexandria database"}, "ground_state": {"method": "r²SCAN", "program": "dft", "energy_above_hull_meV_per_atom": 48, "magnetic_order": "none"}, "notes_on_the_results": {"notes": ["At Cu, a coarser mesh of k-points changes the gradient by 5%.", "By Löwdin's projections, Cu's d orbitals hold 9.67 electrons, and dxy + dx²−y² − (dxz + dyz)/2 − dz² is 0.00, with z along the axis of Vzz. These counts move charge from anions to cations, so they compare only between sites with like neighbours, and to about 0.03 electron. A positive imbalance makes Vzz more positive, but uneven p orbitals, which aren't counted, often outweigh it.", "At Sc, Zr and Ru, a coarser mesh of k-points may change the gradient by up to a quarter, or by 0.04 × 10²¹ V/m² where it is small."]}, "run_times": {"this_property": ["r²SCAN single point with electric field gradients (4 atoms, 13,824 k-points): 20 s on 16 vCPUs (AMD EPYC).", "r²SCAN single point with electric field gradients (4 atoms, 5,776 k-points): 44 s on 4 vCPUs (AMD EPYC).", "r²SCAN single point (4 atoms, 3,072 k-points): 33 s on 4 vCPUs (AMD EPYC).", "Together these used 10 vCPU-minutes."]}}